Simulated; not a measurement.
{"material": "amorphous SiO₂/largely crystalline HfO₂ with an oxide layer of 75% Zr and 25% Sc", "family": "dipole layers between amorphous silica and largely crystalline hafnia", "design": {"dopant": "Zr", "codopant": "Sc", "share": 25}, "added_cations_1e14_per_cm2": {"Sc": 1.81, "Zr": 5.44}, "method": "Learned potentials made this structure. NEP89 quenched the two films, and PET-MAD relaxed them, and then, with every mass set to 25 u, melted the middle of the stack at 5000 K, held it at 3200 K for 4.5 ps, cooled it to 1400 K in 9 ps and then to 100 K, and relaxed it. r²SCAN at 500 eV (PAW, Γ point, dipole correction) then relaxed it for up to 12 steps, towards 0.12 eV/Å. Atoms tagged 0 stayed where the potentials put them, and those tagged 2 moved as one body. The undoped stacks' and crystalline oxides' values were calculated beforehand in the DFT code, with the same PAW files. A threshold shift is the vacuum step of a blank, which is the same stack with a layer of HfO₂, less this stack's.", "check_against_measurements": "This method missed its check: for six elements, differences between mean shifts were 0.32 V off, where 0.25 was allowed and predicting no change gives 0.44. That supports a large change's direction, and not its size. The other quantities are unchecked. Measured with Sc alone, in other stacks: −0.05 V for a whole film of its oxide, with fixed charge taken out (Adachi et al., ECS Transactions 11(4), 157, 2007). No measured shift was compared for Zr.", "limits": "There is no silicon channel, gate metal or fixed charge, and the layer was put at the interface by hand. The potentials have no explicit long-range electrostatics. PET-MAD's energies favour large dipoles more than r²SCAN's do, so it probably exaggerates differences between layers. The slab's free faces can set its gap. The melt's height is fixed by an assumed volume for each oxide, which the added thickness mostly repeats.", "note": "This is one small glass. Its step scatters from glass to glass by 0.6 to 1.2 V, depending on the layer, so only the mean of many is a prediction. A state's shares are as the DFT code divides it among the atoms, and another division would give other shares.", "zero_of_the_shifts": "The blank only adds HfO₂ to HfO₂, which should shift nothing, yet its vacuum step lies 0.26 ± 0.05 V from that of the stack with no layer, for an unknown cause. So the zero of these shifts is unsure by about that much, and those from the blank were mostly more negative than the measured ones. This layer's mean shift is negative from the blank and positive from the stack with no layer, so the calculation doesn't show which way it moves a threshold.", "threshold_shift_of_all_cells_V": {"mean": -0.095, "standard_error": 0.066, "cells": 127, "mean_from_the_stack_with_no_layer": 0.167}, "r2SCAN": {"vacuum_step_hafnia_less_silica_eV": -1.52, "slab_gap_eV": 4.397, "highest_filled_state_shares": {"O": 0.95, "Si": 0.01, "Hf": 0.01, "Sc": 0.01, "Zr": 0.02}, "lowest_empty_state_shares": {"O": 0.31, "Si": 0.01, "Hf": 0.05, "Sc": 0.25, "Zr": 0.38}, "threshold_shift_V": 0.151, "largest_force_left_eV_per_angstrom": 0.099, "dopants": {"Sc": {"effective_coordination_number": 4.51, "oxygen_bond_angstrom": 2.053, "share_of_its_oxygens_on_Si": 0.62, "share_of_its_oxygens_on_Hf": 0.0}, "Zr": {"effective_coordination_number": 5.05, "oxygen_bond_angstrom": 2.068, "share_of_its_oxygens_on_Si": 0.28, "share_of_its_oxygens_on_Hf": 0.6}}, "Si_O_Si_bridges": 42, "oxygens_on_one_Si": 12, "O_O_bonds": 0}, "structure_from_the_learned_potentials": {"cell_angstrom": [10.5, 10.5, 29.0], "elements": "O O Si O O O O Si Si O O Si O O O Si O O Si Si Si O O Si O O O Si O O Si Si O O O O O Si Si O O O Si Si O O Si O O Si O O O O O O O O O Si O Si Si O O O O Si Si O O Si Hf O O O Hf Hf O O O Hf O Hf O Hf Hf O O Hf Hf O O O O Hf O O O O Hf Hf O Hf Hf O O O O O O O O O Hf Hf Hf Hf O O O O O Hf O O Hf O O O O Hf O O O Hf Hf O O O Hf O O O O O O O Sc Sc O O Zr O Zr O O O Zr Zr O O O O O Zr Zr", "tags": "10001011101011000110110111110011001110110101000100010101111001010000100011221212111121222222212221121212211211221112122212211111111212221122122111111111111111111111111", "positions_angstrom": [[9.84, 2.187, 11.047], [0.514, 7.755, 8.005], [7.578, 5.099, 6.044], [5.448, 2.96, 7.398], [9.937, 10.018, 11.05], [6.96, 9.418, 5.826], [9.079, 7.426, 11.519], [9.283, 1.915, 15.062], [2.715, 0.464, 9.522], [1.35, 4.02, 5.459], [1.066, 8.215, 14.462], [0.034, 3.964, 6.444], [1.288, 1.14, 9.864], [5.106, 9.511, 12.716], [3.249, 5.728, 5.69], [6.077, 6.374, 8.297], [7.47, 6.648, 5.47], [9.635, 6.097, 9.448], [10.184, 0.881, 10.141], [3.808, 7.034, 6.454], [3.92, 3.885, 11.212], [8.09, 4.769, 11.246], [5.039, 7.69, 5.625], [8.676, 8.985, 11.315], [0.044, 5.218, 11.774], [7.769, 9.275, 10.013], [7.183, 1.356, 10.632], [5.288, 6.565, 11.231], [6.71, 7.757, 7.73], [0.316, 5.029, 7.635], [6.808, 0.078, 9.741], [4.449, 9.326, 11.21], [4.504, 6.445, 7.828], [2.979, 3.756, 7.531], [0.786, 10.279, 16.931], [3.155, 10.344, 11.045], [0.136, 2.248, 15.939], [4.164, 3.02, 8.355], [9.202, 5.872, 10.986], [7.781, 9.32, 12.665], [4.05, 3.232, 5.207], [1.674, 6.219, 9.877], [5.555, 2.891, 5.792], [2.088, 6.951, 14.323], [9.461, 0.794, 8.638], [3.743, 1.508, 8.763], [9.966, 0.881, 7.108], [5.361, 9.909, 10.058], [0.534, 10.145, 6.796], [2.902, 4.169, 5.939], [2.411, 9.718, 8.535], [6.111, 6.273, 9.883], [6.595, 4.036, 5.279], [4.135, 2.442, 11.839], [0.008, 2.388, 6.832], [6.298, 7.179, 12.312], [7.952, 2.362, 15.894], [2.291, 4.18, 11.361], [4.165, 7.745, 10.977], [0.559, 6.25, 8.646], [9.084, 4.483, 5.878], [6.436, 8.555, 13.172], [1.488, 8.949, 7.449], [4.421, 3.882, 9.678], [8.576, 0.774, 6.298], [6.12, 1.372, 5.616], [6.996, 5.216, 7.579], [7.029, 0.372, 6.552], [1.577, 5.663, 11.431], [2.605, 8.134, 6.563], [6.599, 0.377, 8.177], [6.583, 7.89, 6.106], [1.168, 1.823, 17.55], [2.821, 9.11, 20.117], [6.459, 5.619, 23.785], [1.54, 0.371, 21.979], [4.154, 4.021, 19.538], [2.651, 9.118, 22.261], [9.415, 2.742, 13.641], [9.317, 3.869, 21.781], [3.572, 7.339, 14.855], [1.585, 5.708, 18.408], [6.756, 3.219, 13.331], [9.685, 3.791, 19.606], [4.017, 2.121, 23.749], [1.585, 9.009, 18.353], [0.065, 0.367, 23.366], [4.07, 0.371, 21.785], [9.266, 2.12, 23.74], [2.654, 2.12, 22.27], [7.901, 5.618, 22.257], [9.264, 5.623, 23.736], [6.46, 9.114, 23.786], [3.29, 2.183, 20.019], [1.208, 2.119, 23.793], [5.316, 0.365, 23.37], [4.068, 3.868, 21.786], [0.773, 3.843, 18.132], [0.106, 9.231, 19.682], [6.786, 3.866, 21.978], [4.218, 7.353, 19.577], [5.314, 7.366, 23.364], [1.248, 0.897, 13.121], [5.315, 3.867, 23.371], [7.903, 2.118, 22.263], [8.163, 5.613, 20.101], [2.806, 5.643, 20.102], [1.537, 3.869, 21.98], [5.377, 5.753, 19.828], [2.849, 2.342, 16.668], [9.315, 7.367, 21.774], [6.787, 0.367, 21.976], [0.138, 5.609, 19.86], [2.915, 0.032, 14.963], [7.188, 2.159, 18.042], [0.062, 3.868, 23.369], [4.286, 0.748, 16.345], [2.651, 5.62, 22.263], [1.207, 5.621, 23.787], [9.319, 0.372, 21.778], [5.351, 8.992, 19.716], [4.065, 7.366, 21.779], [6.46, 2.115, 23.79], [4.159, 0.308, 19.723], [8.216, 2.12, 20.083], [1.654, 5.66, 15.276], [9.282, 0.298, 19.72], [5.62, 2.231, 16.79], [2.846, 7.437, 18.084], [0.351, 7.339, 18.037], [0.175, 1.737, 19.336], [0.062, 7.368, 23.361], [8.087, 9.109, 20.139], [1.534, 7.369, 21.969], [4.017, 9.116, 23.736], [7.901, 9.117, 22.255], [6.903, 5.528, 18.419], [8.197, 0.272, 18.014], [6.785, 7.368, 21.968], [1.209, 9.115, 23.786], [9.433, 7.355, 19.6], [9.266, 9.119, 23.731], [4.015, 5.621, 23.741], [3.32, 4.675, 17.751], [2.284, 3.084, 13.848], [6.63, 5.212, 16.339], [3.016, 0.179, 18.031], [4.624, 5.216, 11.817], [0.58, 2.776, 12.611], [7.916, 2.86, 11.801], [5.972, 3.622, 18.885], [7.973, 7.406, 18.201], [2.852, 4.057, 15.547], [5.553, 9.777, 16.751], [0.835, 10.15, 14.802], [2.099, 6.524, 12.7], [9.447, 0.329, 14.757], [6.404, 8.057, 14.696], [6.193, 3.406, 15.119], [6.734, 9.185, 18.253], [5.504, 7.2, 17.733], [8.386, 3.92, 18.132], [4.654, 1.916, 14.618], [5.876, 0.826, 18.981], [4.566, 4.812, 15.006], [5.292, 6.763, 15.743], [3.288, 1.327, 13.292]]}, "structure_after_r2SCAN": {"cell_angstrom": [10.5, 10.5, 29.0], "elements": "O O Si O O O O Si Si O O Si O O O Si O O Si Si Si O O Si O O O Si O O Si Si O O O O O Si Si O O O Si Si O O Si O O Si O O O O O O O O O Si O Si Si O O O O Si Si O O Si Hf O O O Hf Hf O O O Hf O Hf O Hf Hf O O Hf Hf O O O O Hf O O O O Hf Hf O Hf Hf O O O O O O O O O Hf Hf Hf Hf O O O O O Hf O O Hf O O O O Hf O O O Hf Hf O O O Hf O O O O O O O Sc Sc O O Zr O Zr O O O Zr Zr O O O O O Zr Zr", "tags": "10001011101011000110110111110011001110110101000100010101111001010000100011221212111121222222212221121212211211221112122212211111111212221122122111111111111111111111111", "positions_angstrom": [[9.813, 2.289, 10.914], [0.514, 7.755, 8.005], [7.578, 5.099, 6.044], [5.448, 2.96, 7.398], [9.948, 10.081, 11.028], [6.96, 9.418, 5.826], [9.162, 7.48, 11.505], [9.163, 2.112, 14.866], [2.706, 0.476, 9.506], [1.35, 4.02, 5.459], [0.97, 8.395, 14.277], [0.034, 3.964, 6.444], [1.296, 1.182, 9.833], [5.144, 9.564, 12.673], [3.249, 5.728, 5.69], [6.077, 6.374, 8.297], [7.47, 6.648, 5.47], [9.636, 6.116, 9.432], [10.192, 0.935, 10.114], [3.808, 7.034, 6.454], [3.936, 3.956, 11.131], [8.086, 4.855, 11.225], [5.039, 7.69, 5.625], [8.712, 9.024, 11.272], [0.07, 5.239, 11.721], [7.796, 9.255, 9.968], [7.197, 1.317, 10.616], [5.295, 6.618, 11.223], [6.71, 7.757, 7.73], [0.316, 5.029, 7.635], [6.818, 0.051, 9.724], [4.451, 9.359, 11.2], [4.504, 6.445, 7.828], [2.979, 3.756, 7.531], [0.649, 10.499, 16.693], [3.152, 10.374, 11.036], [0.031, 2.432, 15.714], [4.164, 3.02, 8.355], [9.212, 5.927, 10.971], [7.815, 9.361, 12.607], [4.05, 3.232, 5.207], [1.688, 6.293, 9.838], [5.555, 2.891, 5.792], [2.01, 7.15, 14.205], [9.461, 0.794, 8.638], [3.743, 1.508, 8.763], [9.966, 0.881, 7.108], [5.366, 9.892, 10.033], [0.534, 10.145, 6.796], [2.902, 4.169, 5.939], [2.411, 9.718, 8.535], [6.124, 6.322, 9.884], [6.595, 4.036, 5.279], [4.1, 2.486, 11.689], [0.008, 2.388, 6.832], [6.301, 7.216, 12.32], [7.842, 2.584, 15.68], [2.314, 4.268, 11.242], [4.154, 7.779, 10.984], [0.559, 6.25, 8.646], [9.084, 4.483, 5.878], [6.464, 8.629, 13.124], [1.488, 8.949, 7.449], [4.477, 3.951, 9.615], [8.576, 0.774, 6.298], [6.12, 1.372, 5.616], [6.996, 5.216, 7.579], [7.029, 0.372, 6.552], [1.593, 5.732, 11.371], [2.605, 8.134, 6.563], [6.599, 0.377, 8.177], [6.583, 7.89, 6.106], [1.086, 2.031, 17.321], [2.696, 9.323, 19.817], [6.323, 5.848, 23.477], [1.404, 0.6, 21.671], [4.034, 4.242, 19.258], [2.515, 9.347, 21.953], [9.285, 2.938, 13.45], [9.181, 4.099, 21.472], [3.505, 7.566, 14.662], [1.463, 5.939, 18.066], [6.619, 3.282, 13.103], [9.588, 4.015, 19.316], [3.881, 2.35, 23.441], [1.47, 9.222, 18.076], [-0.071, 0.597, 23.058], [3.934, 0.601, 21.477], [9.13, 2.35, 23.432], [2.518, 2.35, 21.962], [7.765, 5.848, 21.949], [9.128, 5.853, 23.428], [6.325, 9.343, 23.477], [3.147, 2.403, 19.705], [1.072, 2.348, 23.485], [5.18, 0.595, 23.062], [3.932, 4.097, 21.478], [0.68, 4.058, 17.84], [-0.016, 9.455, 19.397], [6.65, 4.096, 21.67], [4.099, 7.563, 19.284], [5.178, 7.595, 23.055], [1.098, 1.08, 12.93], [5.179, 4.096, 23.063], [7.767, 2.347, 21.955], [8.054, 5.84, 19.816], [2.676, 5.865, 19.786], [1.401, 4.098, 21.672], [5.254, 5.958, 19.578], [2.758, 2.56, 16.45], [9.179, 7.597, 21.466], [6.651, 0.597, 21.668], [0.021, 5.843, 19.532], [2.768, 0.209, 14.762], [7.076, 2.377, 17.783], [-0.074, 4.098, 23.06], [4.173, 0.949, 16.104], [2.515, 5.85, 21.955], [1.071, 5.851, 23.479], [9.183, 0.602, 21.47], [5.221, 9.21, 19.412], [3.929, 7.596, 21.471], [6.324, 2.344, 23.481], [4.044, 0.518, 19.438], [8.088, 2.336, 19.784], [1.57, 5.909, 15.219], [9.165, 0.518, 19.419], [5.503, 2.436, 16.538], [2.736, 7.664, 17.775], [0.231, 7.577, 17.736], [0.054, 1.974, 19.077], [-0.074, 7.598, 23.052], [7.959, 9.342, 19.833], [1.398, 7.598, 21.66], [3.881, 9.346, 23.428], [7.765, 9.347, 21.947], [6.785, 5.723, 18.177], [8.082, 0.491, 17.72], [6.649, 7.597, 21.66], [1.073, 9.345, 23.477], [9.319, 7.583, 19.295], [9.13, 9.349, 23.423], [3.88, 5.851, 23.433], [3.241, 4.915, 17.46], [2.156, 3.257, 13.674], [6.496, 5.367, 16.116], [2.895, 0.39, 17.754], [4.627, 5.264, 11.785], [0.474, 3.004, 12.457], [7.867, 2.914, 11.676], [5.852, 3.833, 18.626], [7.866, 7.616, 17.91], [2.754, 4.259, 15.34], [5.443, 9.988, 16.483], [0.68, 10.333, 14.593], [2.062, 6.621, 12.624], [9.296, 0.526, 14.555], [6.446, 8.186, 14.658], [6.057, 3.573, 14.876], [6.631, 9.396, 17.962], [5.392, 7.391, 17.505], [8.286, 4.147, 17.863], [4.517, 2.092, 14.391], [5.751, 1.042, 18.702], [4.454, 4.991, 14.743], [5.198, 6.917, 15.551], [3.122, 1.462, 13.105]]}, "run_times": ["melt and quench of 2 cells with the learned potential PET-MAD, 64 runs (167 atoms): 2,352 to 5,204 s each on 4 vCPUs (AMD EPYC, Intel Xeon).", "r²SCAN relaxation, 128 runs (167 atoms): 99 to 1,208 s each on 16 vCPUs (AMD EPYC, Intel Xeon).", "HSE06 single point, 4 runs (167 atoms): 460 to 646 s each on 16 vCPUs (AMD EPYC)."]}